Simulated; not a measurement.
{"material": "amorphous La₀.₆Tm₀.₄O₁.₅ on 4H-SiC", "family": "amorphous insulators on GaN and silicon carbide", "design": {"channel": "4H-SiC", "host": "La", "guest": "Tm", "share": 0.4, "nitrogen": 0}, "what": "one periodic stack of amorphous La₀.₆Tm₀.₄O₁.₅ and 4H-SiC(0001), with two interfaces", "formula": "La20Tm14C120H24O63Si120", "method": "Quenched from the melt with the learned potential PET-MAD, and partly relaxed in r²SCAN (our DFT code) with the channel's inner planes held. The barriers use this stack's line-up, HSE06 edges for the channel, and dielectric-dependent PBE0 edges for the vibrating glass. The channel is two mirrored halves, whose backs are capped with hydrogen and face each other across a gap.", "check_against_measurements": {"summary": "Barriers for holes were compared with 18 photoemission values from three groups, mostly of simple oxides on GaN. A change of insulator within one group's values was 0.63 eV off, against 1.03 eV for predicting no change, but among the metal oxides alone it was hardly better than predicting no change. Barriers for electrons failed the same check (1.6 eV off, no better than no change), and oxynitrides, the interface's own dipole and the other properties are unchecked.", "properties": {"barrier for holes": {"bar": "missed, with an error in a change of 0.63 eV, where 0.5 was allowed and predicting no change gives 1.03", "least_change_taken_as_resolved": "0.65 eV"}}, "failed": {"barrier for electrons": "an error in a change of 1.63 eV, against a bar of 0.50 and 1.60 for predicting no change"}}, "known_limit": "Against 12 measured cases on GaN and SiC, ten of this method's conduction edges were within about 0.8 eV, as often high as low. MgO's was about 3 eV too low, and that of an oxide of Al and Ti 1.5 eV too high. So a change in the barrier for electrons between insulators was no better than predicting none. Where our DFT code holds a lanthanide's 4f shell in the core, it uses pslibrary's PAW files with an added f projector. That projector was set by agreement with VASP, so a repeat in VASP isn't wholly independent.", "caveats": ["The learned potential treated Tm as Lu. DFT has Tm with its 4f shell in the core, so the edges leave out any 4f levels.", "By our own rule, a cell is partly crystallised if its cations' strongest Bragg peak is over half a perfect crystal's. Glassy ones have 0.15 to 0.4 of it, and some lie between.", "The hybrid's gaps of these glasses can miss those of real films by about 2 eV either way. Silica's is 9.9 eV against a measured 8.9 (Afanas'ev and Stesmans, 2000), and MgO's barriers on GaN are 2.3 eV for holes and 0.1 for electrons, against a measured 1.2 and 2.8 (Supardan and colleagues, 2019)."], "quench_ps": 13.8, "partly_crystallised": false, "strongest_bragg_peak_of_the_cations": 0.326, "barriers_ev": {"electrons": 0.807, "holes": 1.436}, "r2scan_gap_at_one_k_point_ev": 1.876, "largest_force_left_ev_angstrom": 0.238, "structure_from_learned_potential": {"lattice_angstrom": [[9.228, 5.328, 0.0], [-9.228, 5.328, 0.0], [0.0, 0.0, 45.57]], "sites_fractional": [["Si", 0.9999, 0.5057, 0.6028], ["Si", 0.1676, 0.838, 0.6029], ["Si", 0.9992, 0.0058, 0.6026], ["Si", 0.1671, 0.3382, 0.6028], ["Si", 0.3365, 0.6714, 0.6009], ["Si", 0.3294, 0.1725, 0.6016], ["Si", 0.4966, 0.4975, 0.5947], ["Si", 0.6658, 0.8408, 0.6016], ["Si", 0.4991, 0.003, 0.6014], ["Si", 0.6625, 0.3351, 0.6021], ["Si", 0.828, 0.6664, 0.6035], ["Si", 0.8349, 0.1738, 0.6025], ["C", 0.1682, 0.6714, 0.5884], ["C", 0.332, 0.0041, 0.5882], ["C", 0.1636, 0.1706, 0.5875], ["C", 0.3307, 0.5023, 0.5864], ["C", 0.5004, 0.8376, 0.5869], ["C", 0.4981, 0.3319, 0.5859], ["C", 0.6657, 0.6715, 0.5878], ["C", 0.8328, 0.0048, 0.5881], ["C", 0.6666, 0.17, 0.588], ["C", 0.8308, 0.5027, 0.5884], ["C", 0.9974, 0.8346, 0.5893], ["C", 0.0008, 0.3387, 0.5884], ["Si", 0.1668, 0.6676, 0.5466], ["Si", 0.3327, 0.0004, 0.5466], ["Si", 0.1657, 0.1671, 0.5464], ["Si", 0.3324, 0.4999, 0.5454], ["Si", 0.5001, 0.8343, 0.5459], ["Si", 0.4997, 0.3326, 0.5452], ["Si", 0.6669, 0.6677, 0.5459], ["Si", 0.8333, 0.0011, 0.5465], ["Si", 0.667, 0.1673, 0.5465], ["Si", 0.8332, 0.5006, 0.5468], ["Si", 0.9996, 0.8333, 0.5471], ["Si", 1.0, 0.3341, 0.5468], ["C", 0.1667, 0.5, 0.5324], ["C", 0.3333, 0.8333, 0.5324], ["C", 0.1667, 1.0, 0.5324], ["C", 0.3333, 0.3333, 0.5324], ["C", 0.5, 0.6667, 0.5324], ["C", 0.5, 0.1667, 0.5324], ["C", 0.6667, 0.5, 0.5324], ["C", 0.8333, 0.8333, 0.5324], ["C", 0.6667, 1.0, 0.5324], ["C", 0.8333, 0.3333, 0.5324], ["C", 0.0, 0.6667, 0.5324], ["C", 0.0, 0.1667, 0.5324], ["Si", 0.1667, 0.5, 0.4909], ["Si", 0.3333, 0.8333, 0.4909], ["Si", 0.1667, 1.0, 0.4909], ["Si", 0.3333, 0.3333, 0.4909], ["Si", 0.5, 0.6667, 0.4909], ["Si", 0.5, 0.1667, 0.4909], ["Si", 0.6667, 0.5, 0.4909], ["Si", 0.8333, 0.8333, 0.4909], ["Si", 0.6667, 1.0, 0.4909], ["Si", 0.8333, 0.3333, 0.4909], ["Si", 0.0, 0.6667, 0.4909], ["Si", 0.0, 0.1667, 0.4909], ["C", 0.1667, 0.6667, 0.477], ["C", 0.3333, 0.0, 0.477], ["C", 0.1667, 0.1667, 0.477], ["C", 0.3333, 0.5, 0.477], ["C", 0.5, 0.8333, 0.477], ["C", 0.5, 0.3333, 0.477], ["C", 0.6667, 0.6667, 0.477], ["C", 0.8333, 0.0, 0.477], ["C", 0.6667, 0.1667, 0.477], ["C", 0.8333, 0.5, 0.477], ["C", 0.0, 0.8333, 0.477], ["C", 0.0, 0.3333, 0.477], ["Si", 0.1667, 0.6667, 0.4356], ["Si", 0.3333, 0.0, 0.4356], ["Si", 0.1667, 0.1667, 0.4356], ["Si", 0.3333, 0.5, 0.4356], ["Si", 0.5, 0.8333, 0.4356], ["Si", 0.5, 0.3333, 0.4356], ["Si", 0.6667, 0.6667, 0.4356], ["Si", 0.8333, 0.0, 0.4356], ["Si", 0.6667, 0.1667, 0.4356], ["Si", 0.8333, 0.5, 0.4356], ["Si", 0.0, 0.8333, 0.4356], ["Si", 0.0, 0.3333, 0.4356], ["C", 1.0, 0.5, 0.4219], ["C", 0.1667, 0.8333, 0.4219], ["C", 0.0, 0.0, 0.4219], ["C", 0.1667, 0.3333, 0.4219], ["C", 0.3333, 0.6667, 0.4219], ["C", 0.3333, 0.1667, 0.4219], ["C", 0.5, 0.5, 0.4219], ["C", 0.6667, 0.8333, 0.4219], ["C", 0.5, 1.0, 0.4219], ["C", 0.6667, 0.3333, 0.4219], ["C", 0.8333, 0.6667, 0.4219], ["C", 0.8333, 0.1667, 0.4219], ["Si", 1.0, 0.5, 0.3804], ["Si", 0.1667, 0.8333, 0.3804], ["Si", 0.0, 0.0, 0.3804], ["Si", 0.1667, 0.3333, 0.3804], ["Si", 0.3333, 0.6667, 0.3804], ["Si", 0.3333, 0.1667, 0.3804], ["Si", 0.5, 0.5, 0.3804], ["Si", 0.6667, 0.8333, 0.3804], ["Si", 0.5, 1.0, 0.3804], ["Si", 0.6667, 0.3333, 0.3804], ["Si", 0.8333, 0.6667, 0.3804], ["Si", 0.8333, 0.1667, 0.3804], ["C", 0.1667, 0.6667, 0.3665], ["C", 0.3333, 0.0, 0.3665], ["C", 0.1667, 0.1667, 0.3665], ["C", 0.3333, 0.5, 0.3665], ["C", 0.5, 0.8333, 0.3665], ["C", 0.5, 0.3333, 0.3665], ["C", 0.6667, 0.6667, 0.3665], ["C", 0.8333, 0.0, 0.3665], ["C", 0.6667, 0.1667, 0.3665], ["C", 0.8333, 0.5, 0.3665], ["C", 0.0, 0.8333, 0.3665], ["C", 0.0, 0.3333, 0.3665], ["H", 0.1667, 0.6667, 0.343], ["H", 0.3333, 0.0, 0.343], ["H", 0.1667, 0.1667, 0.343], ["H", 0.3333, 0.5, 0.343], ["H", 0.5, 0.8333, 0.343], ["H", 0.5, 0.3333, 0.343], ["H", 0.6667, 0.6667, 0.343], ["H", 0.8333, 0.0, 0.343], ["H", 0.6667, 0.1667, 0.343], ["H", 0.8333, 0.5, 0.343], ["H", 0.0, 0.8333, 0.343], ["H", 0.0, 0.3333, 0.343], ["Si", 0.9979, 0.4965, 0.0001], ["Si", 0.1725, 0.84, 0.9994], ["Si", 0.0054, 0.0055, 0.999], ["Si", 0.1698, 0.3384, 0.0002], ["Si", 0.3309, 0.669, 0.9997], ["Si", 0.3348, 0.1693, 0.9989], ["Si", 0.5045, 0.5006, 0.9986], ["Si", 0.6677, 0.8324, 0.9973], ["Si", 0.5048, 0.0018, 0.9995], ["Si", 0.6684, 0.3325, 0.0007], ["Si", 0.8379, 0.6669, 0.9983], ["Si", 0.8366, 0.1672, 0.0061], ["C", 0.1643, 0.6677, 0.0136], ["C", 0.3382, 0.0041, 0.0134], ["C", 0.1693, 0.1699, 0.0138], ["C", 0.3381, 0.504, 0.0133], ["C", 0.5025, 0.8339, 0.013], ["C", 0.5014, 0.3338, 0.0134], ["C", 0.6709, 0.6683, 0.0124], ["C", 0.8345, 0.997, 0.0135], ["C", 0.6682, 0.1671, 0.0152], ["C", 0.834, 0.5005, 0.014], ["C", 0.0026, 0.8363, 0.0126], ["C", 0.0033, 0.3355, 0.0153], ["Si", 0.1661, 0.667, 0.055], ["Si", 0.3341, 0.0007, 0.0549], ["Si", 0.1674, 0.1671, 0.055], ["Si", 0.3347, 0.5009, 0.0548], ["Si", 0.5005, 0.8331, 0.0546], ["Si", 0.4999, 0.3335, 0.0549], ["Si", 0.6673, 0.667, 0.0544], ["Si", 0.8332, 0.9988, 0.0554], ["Si", 0.6666, 0.1666, 0.0561], ["Si", 0.8334, 0.5007, 0.0552], ["Si", 0.0003, 0.8337, 0.0546], ["Si", 0.0006, 0.3339, 0.0562], ["C", 0.1667, 0.5, 0.0689], ["C", 0.3333, 0.8333, 0.0689], ["C", 0.1667, 1.0, 0.0689], ["C", 0.3333, 0.3333, 0.0689], ["C", 0.5, 0.6667, 0.0689], ["C", 0.5, 0.1667, 0.0689], ["C", 0.6667, 0.5, 0.0689], ["C", 0.8333, 0.8333, 0.0689], ["C", 0.6667, 1.0, 0.0689], ["C", 0.8333, 0.3333, 0.0689], ["C", 0.0, 0.6667, 0.0689], ["C", 0.0, 0.1667, 0.0689], ["Si", 0.1667, 0.5, 0.1105], ["Si", 0.3333, 0.8333, 0.1105], ["Si", 0.1667, 1.0, 0.1105], ["Si", 0.3333, 0.3333, 0.1105], ["Si", 0.5, 0.6667, 0.1105], ["Si", 0.5, 0.1667, 0.1105], ["Si", 0.6667, 0.5, 0.1105], ["Si", 0.8333, 0.8333, 0.1105], ["Si", 0.6667, 1.0, 0.1105], ["Si", 0.8333, 0.3333, 0.1105], ["Si", 0.0, 0.6667, 0.1105], ["Si", 0.0, 0.1667, 0.1105], ["C", 0.1667, 0.6667, 0.1243], ["C", 0.3333, 0.0, 0.1243], ["C", 0.1667, 0.1667, 0.1243], ["C", 0.3333, 0.5, 0.1243], ["C", 0.5, 0.8333, 0.1243], ["C", 0.5, 0.3333, 0.1243], ["C", 0.6667, 0.6667, 0.1243], ["C", 0.8333, 0.0, 0.1243], ["C", 0.6667, 0.1667, 0.1243], ["C", 0.8333, 0.5, 0.1243], ["C", 0.0, 0.8333, 0.1243], ["C", 0.0, 0.3333, 0.1243], ["Si", 0.1667, 0.6667, 0.1658], ["Si", 0.3333, 0.0, 0.1658], ["Si", 0.1667, 0.1667, 0.1658], ["Si", 0.3333, 0.5, 0.1658], ["Si", 0.5, 0.8333, 0.1658], ["Si", 0.5, 0.3333, 0.1658], ["Si", 0.6667, 0.6667, 0.1658], ["Si", 0.8333, 0.0, 0.1658], ["Si", 0.6667, 0.1667, 0.1658], ["Si", 0.8333, 0.5, 0.1658], ["Si", 0.0, 0.8333, 0.1658], ["Si", 0.0, 0.3333, 0.1658], ["C", 1.0, 0.5, 0.1795], ["C", 0.1667, 0.8333, 0.1795], ["C", 0.0, 0.0, 0.1795], ["C", 0.1667, 0.3333, 0.1795], ["C", 0.3333, 0.6667, 0.1795], ["C", 0.3333, 0.1667, 0.1795], ["C", 0.5, 0.5, 0.1795], ["C", 0.6667, 0.8333, 0.1795], ["C", 0.5, 1.0, 0.1795], ["C", 0.6667, 0.3333, 0.1795], ["C", 0.8333, 0.6667, 0.1795], ["C", 0.8333, 0.1667, 0.1795], ["Si", 1.0, 0.5, 0.221], ["Si", 0.1667, 0.8333, 0.221], ["Si", 0.0, 0.0, 0.221], ["Si", 0.1667, 0.3333, 0.221], ["Si", 0.3333, 0.6667, 0.221], ["Si", 0.3333, 0.1667, 0.221], ["Si", 0.5, 0.5, 0.221], ["Si", 0.6667, 0.8333, 0.221], ["Si", 0.5, 1.0, 0.221], ["Si", 0.6667, 0.3333, 0.221], ["Si", 0.8333, 0.6667, 0.221], ["Si", 0.8333, 0.1667, 0.221], ["C", 0.1667, 0.6667, 0.2348], ["C", 0.3333, 0.0, 0.2348], ["C", 0.1667, 0.1667, 0.2348], ["C", 0.3333, 0.5, 0.2348], ["C", 0.5, 0.8333, 0.2348], ["C", 0.5, 0.3333, 0.2348], ["C", 0.6667, 0.6667, 0.2348], ["C", 0.8333, 0.0, 0.2348], ["C", 0.6667, 0.1667, 0.2348], ["C", 0.8333, 0.5, 0.2348], ["C", 0.0, 0.8333, 0.2348], ["C", 0.0, 0.3333, 0.2348], ["H", 0.1667, 0.6667, 0.2583], ["H", 0.3333, 0.0, 0.2583], ["H", 0.1667, 0.1667, 0.2583], ["H", 0.3333, 0.5, 0.2583], ["H", 0.5, 0.8333, 0.2583], ["H", 0.5, 0.3333, 0.2583], ["H", 0.6667, 0.6667, 0.2583], ["H", 0.8333, 0.0, 0.2583], ["H", 0.6667, 0.1667, 0.2583], ["H", 0.8333, 0.5, 0.2583], ["H", 0.0, 0.8333, 0.2583], ["H", 0.0, 0.3333, 0.2583], ["Tm", 0.4414, 0.0584, 0.811], ["O", 0.1838, 0.8531, 0.9635], ["La", 0.4451, 0.6306, 0.9306], ["O", 0.6594, 0.43, 0.8538], ["O", 0.0011, 0.518, 0.6381], ["O", 0.9977, 0.7501, 0.9054], ["La", 0.5655, 0.1884, 0.7424], ["O", 0.9913, 0.3784, 0.6923], ["O", 0.796, 0.926, 0.806], ["O", 0.6581, 0.6271, 0.9071], ["O", 0.3009, 0.4095, 0.9084], ["O", 0.9892, 0.6774, 0.6939], ["O", 0.1801, 0.3385, 0.853], ["O", 0.5273, 0.2864, 0.9079], ["O", 0.2257, 0.6767, 0.9044], ["La", 0.8084, 0.9585, 0.7419], ["O", 0.5382, 0.6918, 0.8494], ["O", 0.7981, 0.1708, 0.8508], ["O", 0.8276, 0.004, 0.6937], ["O", 0.6463, 0.3346, 0.6372], ["Tm", 0.6752, 0.5468, 0.7574], ["O", 0.5165, 0.5003, 0.9627], ["O", 0.4538, 0.0856, 0.8573], ["O", 0.0079, 0.0184, 0.9633], ["O", 0.1262, 0.9862, 0.8229], ["Tm", 0.9267, 0.822, 0.7996], ["O", 0.1385, 0.0086, 0.6944], ["La", 0.0879, 0.4253, 0.8897], ["O", 0.9764, 0.185, 0.9125], ["O", 0.7605, 0.1393, 0.7549], ["La", 0.1259, 0.7825, 0.8639], ["O", 0.9136, 0.6985, 0.8392], ["Tm", 0.7112, 0.657, 0.8603], ["O", 0.9342, 0.3927, 0.7964], ["O", 0.8474, 0.6607, 0.962], ["O", 0.6791, 0.6078, 0.8041], ["La", 0.3928, 0.0486, 0.9273], ["Tm", 0.6831, 0.4697, 0.9331], ["Tm", 0.6783, 0.0259, 0.6658], ["O", 0.0348, 0.2103, 0.803], ["O", 0.6167, 0.0678, 0.9056], ["Tm", 0.6717, 0.2588, 0.8758], ["O", 0.9983, 0.0114, 0.6382], ["O", 0.6176, 0.156, 0.6924], ["O", 0.657, 0.8377, 0.6378], ["O", 0.7445, 0.4182, 0.7301], ["O", 0.8123, 0.8908, 0.8754], ["O", 0.3764, 0.5652, 0.6914], ["La", 0.1406, 0.8239, 0.7341], ["O", 0.1756, 0.6125, 0.7356], ["O", 0.837, 0.178, 0.6386], ["Tm", 0.8125, 0.4879, 0.8148], ["O", 0.1708, 0.8444, 0.6392], ["O", 0.6351, 0.2455, 0.7987], ["La", 0.0636, 0.2039, 0.678], ["O", 0.3377, 0.0376, 0.768], ["Tm", 0.0815, 0.6658, 0.9383], ["La", 0.5174, 0.6, 0.6554], ["O", 0.0084, 0.9432, 0.7585], ["La", 0.811, 0.4203, 0.675], ["Tm", 0.5593, 0.7282, 0.8025], ["La", 0.7955, 0.1972, 0.9408], ["Tm", 0.1706, 0.2075, 0.9345], ["La", 0.1924, 0.6334, 0.6766], ["O", 0.8361, 0.393, 0.9091], ["La", 0.3742, 0.0669, 0.6715], ["O", 0.3173, 0.6731, 0.9645], ["O", 0.3537, 0.6667, 0.6363], ["La", 0.2006, 0.1733, 0.7712], ["O", 0.6742, 0.8332, 0.9613], ["O", 0.0794, 0.5551, 0.8479], ["O", 0.6179, 0.7148, 0.7521], ["O", 0.6721, 0.3206, 0.9654], ["O", 0.1812, 0.3531, 0.6381], ["O", 0.903, 0.6347, 0.7748], ["Tm", 0.9976, 0.8389, 0.6644], ["O", 0.5254, 0.0183, 0.9643], ["Tm", 0.7939, 0.154, 0.8022], ["La", 0.346, 0.5311, 0.7412], ["O", 0.335, 0.5665, 0.7927], ["La", 0.8674, 0.8559, 0.9251], ["Tm", 0.1388, 0.4426, 0.8161], ["La", 0.6123, 0.9316, 0.8636], ["O", 0.8091, 0.6644, 0.6395], ["O", 0.1302, 0.2915, 0.7381], ["O", 0.4584, 0.3654, 0.7519], ["O", 0.9852, 0.4771, 0.9647], ["O", 0.1622, 0.347, 0.9654], ["O", 0.5004, 0.9972, 0.637], ["La", 0.383, 0.3107, 0.8722], ["O", 0.3312, 0.1907, 0.6364], ["O", 0.2153, 0.1026, 0.8967], ["La", 0.0044, 0.0878, 0.8492], ["O", 0.5446, 0.9356, 0.8125], ["La", 0.9621, 0.4047, 0.7434], ["O", 0.3268, 0.1696, 0.963], ["O", 0.3158, 0.8661, 0.6998]]}, "structure_after_r2scan": {"lattice_angstrom": [[9.228, 5.328, 0.0], [-9.228, 5.328, 0.0], [0.0, 0.0, 45.57]], "sites_fractional": [["Si", 0.9984, 0.5011, 0.6031], ["Si", 0.1653, 0.8347, 0.6033], ["Si", 0.9981, 0.001, 0.6026], ["Si", 0.1652, 0.3329, 0.6025], ["Si", 0.3343, 0.6704, 0.601], ["Si", 0.3298, 0.172, 0.6024], ["Si", 0.5016, 0.4997, 0.588], ["Si", 0.6616, 0.8319, 0.6024], ["Si", 0.4994, 0.9996, 0.6014], ["Si", 0.6648, 0.3339, 0.6021], ["Si", 0.8301, 0.6631, 0.6031], ["Si", 0.8326, 0.1676, 0.603], ["C", 0.1662, 0.6681, 0.5886], ["C", 0.3319, 0.0029, 0.589], ["C", 0.1637, 0.1674, 0.5877], ["C", 0.3325, 0.5004, 0.5868], ["C", 0.4989, 0.8339, 0.5869], ["C", 0.4987, 0.3313, 0.5861], ["C", 0.6678, 0.6689, 0.587], ["C", 0.8302, 0.999, 0.5886], ["C", 0.6663, 0.1678, 0.5882], ["C", 0.8319, 0.4996, 0.5881], ["C", 0.9975, 0.8323, 0.5888], ["C", 0.9996, 0.3344, 0.5888], ["Si", 0.1664, 0.6676, 0.5469], ["Si", 0.3322, 1.0, 0.5471], ["Si", 0.1651, 0.1658, 0.5466], ["Si", 0.3314, 0.4997, 0.5448], ["Si", 0.5, 0.8342, 0.5461], ["Si", 0.4997, 0.3311, 0.5446], ["Si", 0.6689, 0.6689, 0.5449], ["Si", 0.8325, 0.0002, 0.547], ["Si", 0.6675, 0.1671, 0.5468], ["Si", 0.8339, 0.4999, 0.5468], ["Si", 1.0, 0.8328, 0.5471], ["Si", 0.9992, 0.3327, 0.5471], ["C", 0.1667, 0.5, 0.5324], ["C", 0.3333, 0.8333, 0.5324], ["C", 0.1667, 1.0, 0.5324], ["C", 0.3333, 0.3333, 0.5324], ["C", 0.5, 0.6667, 0.5324], ["C", 0.5, 0.1667, 0.5324], ["C", 0.6667, 0.5, 0.5324], ["C", 0.8333, 0.8333, 0.5324], ["C", 0.6667, 1.0, 0.5324], ["C", 0.8333, 0.3333, 0.5324], ["C", 0.0, 0.6667, 0.5324], ["C", 0.0, 0.1667, 0.5324], ["Si", 0.1667, 0.5, 0.4909], ["Si", 0.3333, 0.8333, 0.4909], ["Si", 0.1667, 1.0, 0.4909], ["Si", 0.3333, 0.3333, 0.4909], ["Si", 0.5, 0.6667, 0.4909], ["Si", 0.5, 0.1667, 0.4909], ["Si", 0.6667, 0.5, 0.4909], ["Si", 0.8333, 0.8333, 0.4909], ["Si", 0.6667, 1.0, 0.4909], ["Si", 0.8333, 0.3333, 0.4909], ["Si", 0.0, 0.6667, 0.4909], ["Si", 0.0, 0.1667, 0.4909], ["C", 0.1667, 0.6667, 0.477], ["C", 0.3333, 0.0, 0.477], ["C", 0.1667, 0.1667, 0.477], ["C", 0.3333, 0.5, 0.477], ["C", 0.5, 0.8333, 0.477], ["C", 0.5, 0.3333, 0.477], ["C", 0.6667, 0.6667, 0.477], ["C", 0.8333, 0.0, 0.477], ["C", 0.6667, 0.1667, 0.477], ["C", 0.8333, 0.5, 0.477], ["C", 0.0, 0.8333, 0.477], ["C", 0.0, 0.3333, 0.477], ["Si", 0.1667, 0.6667, 0.4356], ["Si", 0.3333, 0.0, 0.4356], ["Si", 0.1667, 0.1667, 0.4356], ["Si", 0.3333, 0.5, 0.4356], ["Si", 0.5, 0.8333, 0.4356], ["Si", 0.5, 0.3333, 0.4356], ["Si", 0.6667, 0.6667, 0.4356], ["Si", 0.8333, 0.0, 0.4356], ["Si", 0.6667, 0.1667, 0.4356], ["Si", 0.8333, 0.5, 0.4356], ["Si", 0.0, 0.8333, 0.4356], ["Si", 0.0, 0.3333, 0.4356], ["C", 1.0, 0.5, 0.4219], ["C", 0.1667, 0.8333, 0.4219], ["C", 0.0, 0.0, 0.4219], ["C", 0.1667, 0.3333, 0.4219], ["C", 0.3333, 0.6667, 0.4219], ["C", 0.3333, 0.1667, 0.4219], ["C", 0.5, 0.5, 0.4219], ["C", 0.6667, 0.8333, 0.4219], ["C", 0.5, 1.0, 0.4219], ["C", 0.6667, 0.3333, 0.4219], ["C", 0.8333, 0.6667, 0.4219], ["C", 0.8333, 0.1667, 0.4219], ["Si", 1.0, 0.5, 0.3804], ["Si", 0.1667, 0.8333, 0.3804], ["Si", 0.0, 0.0, 0.3804], ["Si", 0.1667, 0.3333, 0.3804], ["Si", 0.3333, 0.6667, 0.3804], ["Si", 0.3333, 0.1667, 0.3804], ["Si", 0.5, 0.5, 0.3804], ["Si", 0.6667, 0.8333, 0.3804], ["Si", 0.5, 1.0, 0.3804], ["Si", 0.6667, 0.3333, 0.3804], ["Si", 0.8333, 0.6667, 0.3804], ["Si", 0.8333, 0.1667, 0.3804], ["C", 0.1667, 0.6667, 0.3665], ["C", 0.3333, 0.0, 0.3665], ["C", 0.1667, 0.1667, 0.3665], ["C", 0.3333, 0.5, 0.3665], ["C", 0.5, 0.8333, 0.3665], ["C", 0.5, 0.3333, 0.3665], ["C", 0.6667, 0.6667, 0.3665], ["C", 0.8333, 0.0, 0.3665], ["C", 0.6667, 0.1667, 0.3665], ["C", 0.8333, 0.5, 0.3665], ["C", 0.0, 0.8333, 0.3665], ["C", 0.0, 0.3333, 0.3665], ["H", 0.1667, 0.6667, 0.343], ["H", 0.3333, 0.0, 0.343], ["H", 0.1667, 0.1667, 0.343], ["H", 0.3333, 0.5, 0.343], ["H", 0.5, 0.8333, 0.343], ["H", 0.5, 0.3333, 0.343], ["H", 0.6667, 0.6667, 0.343], ["H", 0.8333, 0.0, 0.343], ["H", 0.6667, 0.1667, 0.343], ["H", 0.8333, 0.5, 0.343], ["H", 0.0, 0.8333, 0.343], ["H", 0.0, 0.3333, 0.343], ["Si", 0.9942, 0.4961, 0.9996], ["Si", 0.1708, 0.8384, 0.9992], ["Si", 0.0044, 0.0028, 0.9991], ["Si", 0.1671, 0.3349, 0.9998], ["Si", 0.3319, 0.6655, 0.9995], ["Si", 0.3346, 0.1668, 0.999], ["Si", 0.5013, 0.4979, 0.9992], ["Si", 0.6664, 0.8296, 0.9971], ["Si", 0.502, 0.9971, 0.9999], ["Si", 0.6669, 0.3303, 0.0001], ["Si", 0.8327, 0.6628, 0.9986], ["Si", 0.8347, 0.1664, 0.0107], ["C", 0.1642, 0.6659, 0.0128], ["C", 0.3367, 0.0013, 0.0136], ["C", 0.1683, 0.1677, 0.0136], ["C", 0.3341, 0.5001, 0.0135], ["C", 0.5014, 0.8309, 0.013], ["C", 0.501, 0.3315, 0.0134], ["C", 0.6684, 0.6667, 0.0128], ["C", 0.8335, 0.9973, 0.013], ["C", 0.6664, 0.1646, 0.0151], ["C", 0.8314, 0.4978, 0.014], ["C", 0.0004, 0.8335, 0.0124], ["C", 0.001, 0.3347, 0.0148], ["Si", 0.1658, 0.667, 0.0546], ["Si", 0.3336, 0.9999, 0.0549], ["Si", 0.1678, 0.1668, 0.0548], ["Si", 0.3343, 0.5, 0.0547], ["Si", 0.4998, 0.8318, 0.0546], ["Si", 0.5, 0.3334, 0.0547], ["Si", 0.6664, 0.6664, 0.0544], ["Si", 0.8329, 0.9981, 0.056], ["Si", 0.6655, 0.1664, 0.0566], ["Si", 0.8328, 0.5004, 0.0551], ["Si", 0.0004, 0.8333, 0.0544], ["Si", 0.0011, 0.3348, 0.0566], ["C", 0.1667, 0.5, 0.0689], ["C", 0.3333, 0.8333, 0.0689], ["C", 0.1667, 1.0, 0.0689], ["C", 0.3333, 0.3333, 0.0689], ["C", 0.5, 0.6667, 0.0689], ["C", 0.5, 0.1667, 0.0689], ["C", 0.6667, 0.5, 0.0689], ["C", 0.8333, 0.8333, 0.0689], ["C", 0.6667, 1.0, 0.0689], ["C", 0.8333, 0.3333, 0.0689], ["C", 0.0, 0.6667, 0.0689], ["C", 0.0, 0.1667, 0.0689], ["Si", 0.1667, 0.5, 0.1105], ["Si", 0.3333, 0.8333, 0.1105], ["Si", 0.1667, 1.0, 0.1105], ["Si", 0.3333, 0.3333, 0.1105], ["Si", 0.5, 0.6667, 0.1105], ["Si", 0.5, 0.1667, 0.1105], ["Si", 0.6667, 0.5, 0.1105], ["Si", 0.8333, 0.8333, 0.1105], ["Si", 0.6667, 1.0, 0.1105], ["Si", 0.8333, 0.3333, 0.1105], ["Si", 0.0, 0.6667, 0.1105], ["Si", 0.0, 0.1667, 0.1105], ["C", 0.1667, 0.6667, 0.1243], ["C", 0.3333, 0.0, 0.1243], ["C", 0.1667, 0.1667, 0.1243], ["C", 0.3333, 0.5, 0.1243], ["C", 0.5, 0.8333, 0.1243], ["C", 0.5, 0.3333, 0.1243], ["C", 0.6667, 0.6667, 0.1243], ["C", 0.8333, 0.0, 0.1243], ["C", 0.6667, 0.1667, 0.1243], ["C", 0.8333, 0.5, 0.1243], ["C", 0.0, 0.8333, 0.1243], ["C", 0.0, 0.3333, 0.1243], ["Si", 0.1667, 0.6667, 0.1658], ["Si", 0.3333, 0.0, 0.1658], ["Si", 0.1667, 0.1667, 0.1658], ["Si", 0.3333, 0.5, 0.1658], ["Si", 0.5, 0.8333, 0.1658], ["Si", 0.5, 0.3333, 0.1658], ["Si", 0.6667, 0.6667, 0.1658], ["Si", 0.8333, 0.0, 0.1658], ["Si", 0.6667, 0.1667, 0.1658], ["Si", 0.8333, 0.5, 0.1658], ["Si", 0.0, 0.8333, 0.1658], ["Si", 0.0, 0.3333, 0.1658], ["C", 1.0, 0.5, 0.1795], ["C", 0.1667, 0.8333, 0.1795], ["C", 0.0, 0.0, 0.1795], ["C", 0.1667, 0.3333, 0.1795], ["C", 0.3333, 0.6667, 0.1795], ["C", 0.3333, 0.1667, 0.1795], ["C", 0.5, 0.5, 0.1795], ["C", 0.6667, 0.8333, 0.1795], ["C", 0.5, 1.0, 0.1795], ["C", 0.6667, 0.3333, 0.1795], ["C", 0.8333, 0.6667, 0.1795], ["C", 0.8333, 0.1667, 0.1795], ["Si", 1.0, 0.5, 0.221], ["Si", 0.1667, 0.8333, 0.221], ["Si", 0.0, 0.0, 0.221], ["Si", 0.1667, 0.3333, 0.221], ["Si", 0.3333, 0.6667, 0.221], ["Si", 0.3333, 0.1667, 0.221], ["Si", 0.5, 0.5, 0.221], ["Si", 0.6667, 0.8333, 0.221], ["Si", 0.5, 1.0, 0.221], ["Si", 0.6667, 0.3333, 0.221], ["Si", 0.8333, 0.6667, 0.221], ["Si", 0.8333, 0.1667, 0.221], ["C", 0.1667, 0.6667, 0.2348], ["C", 0.3333, 0.0, 0.2348], ["C", 0.1667, 0.1667, 0.2348], ["C", 0.3333, 0.5, 0.2348], ["C", 0.5, 0.8333, 0.2348], ["C", 0.5, 0.3333, 0.2348], ["C", 0.6667, 0.6667, 0.2348], ["C", 0.8333, 0.0, 0.2348], ["C", 0.6667, 0.1667, 0.2348], ["C", 0.8333, 0.5, 0.2348], ["C", 0.0, 0.8333, 0.2348], ["C", 0.0, 0.3333, 0.2348], ["H", 0.1667, 0.6667, 0.2583], ["H", 0.3333, 0.0, 0.2583], ["H", 0.1667, 0.1667, 0.2583], ["H", 0.3333, 0.5, 0.2583], ["H", 0.5, 0.8333, 0.2583], ["H", 0.5, 0.3333, 0.2583], ["H", 0.6667, 0.6667, 0.2583], ["H", 0.8333, 0.0, 0.2583], ["H", 0.6667, 0.1667, 0.2583], ["H", 0.8333, 0.5, 0.2583], ["H", 0.0, 0.8333, 0.2583], ["H", 0.0, 0.3333, 0.2583], ["Tm", 0.4222, 0.0106, 0.8119], ["O", 0.1837, 0.8514, 0.9632], ["La", 0.4673, 0.6247, 0.9294], ["O", 0.6875, 0.4103, 0.8546], ["O", 0.996, 0.506, 0.6385], ["O", 0.0132, 0.7165, 0.9078], ["La", 0.5668, 0.1475, 0.7431], ["O", 0.9882, 0.358, 0.6921], ["O", 0.7892, 0.8931, 0.8057], ["O", 0.6703, 0.6002, 0.9077], ["O", 0.3069, 0.3989, 0.9096], ["O", 0.9843, 0.6613, 0.6947], ["O", 0.1812, 0.3167, 0.8553], ["O", 0.5414, 0.2723, 0.9074], ["O", 0.2574, 0.6687, 0.9021], ["La", 0.8083, 0.9187, 0.7404], ["O", 0.5356, 0.6502, 0.8512], ["O", 0.792, 0.1286, 0.8508], ["O", 0.8328, 0.9744, 0.6922], ["O", 0.645, 0.3357, 0.6371], ["Tm", 0.6777, 0.5072, 0.7621], ["O", 0.5031, 0.4961, 0.9639], ["O", 0.449, 0.0356, 0.8596], ["O", 0.0024, 0.0133, 0.9633], ["O", 0.153, 0.9656, 0.8236], ["Tm", 0.936, 0.8032, 0.8006], ["O", 0.1432, 0.0054, 0.6933], ["La", 0.0864, 0.4064, 0.8901], ["O", 0.9806, 0.1642, 0.9115], ["O", 0.7616, 0.0979, 0.7545], ["La", 0.1477, 0.7728, 0.865], ["O", 0.9347, 0.6951, 0.8417], ["Tm", 0.7231, 0.6338, 0.8604], ["O", 0.9339, 0.352, 0.7965], ["O", 0.8336, 0.6505, 0.9627], ["O", 0.6951, 0.5875, 0.8075], ["La", 0.3996, 0.0444, 0.927], ["Tm", 0.7297, 0.4559, 0.9303], ["Tm", 0.675, 0.9981, 0.6652], ["O", 0.0427, 0.1746, 0.8053], ["O", 0.616, 0.0337, 0.9071], ["Tm", 0.67, 0.2206, 0.874], ["O", 0.0022, 0.0053, 0.6381], ["O", 0.6132, 0.1333, 0.6917], ["O", 0.644, 0.8105, 0.6378], ["O", 0.7441, 0.386, 0.7325], ["O", 0.8167, 0.8639, 0.8771], ["O", 0.363, 0.5226, 0.6898], ["La", 0.1423, 0.7937, 0.7361], ["O", 0.1805, 0.5858, 0.736], ["O", 0.8309, 0.1646, 0.639], ["Tm", 0.8604, 0.4822, 0.8194], ["O", 0.1637, 0.8378, 0.6396], ["O", 0.6208, 0.1842, 0.7988], ["La", 0.0669, 0.1865, 0.6785], ["O", 0.3336, 0.9992, 0.767], ["Tm", 0.1347, 0.663, 0.9405], ["La", 0.4553, 0.5206, 0.6501], ["O", 0.0108, 0.9151, 0.7586], ["La", 0.8039, 0.3973, 0.6756], ["Tm", 0.5582, 0.6914, 0.8037], ["La", 0.7872, 0.1454, 0.9404], ["Tm", 0.1747, 0.1993, 0.9356], ["La", 0.1838, 0.6143, 0.677], ["O", 0.8369, 0.3446, 0.9083], ["La", 0.3668, 0.0456, 0.6706], ["O", 0.3245, 0.6669, 0.9637], ["O", 0.343, 0.6548, 0.6362], ["La", 0.2075, 0.1468, 0.771], ["O", 0.6803, 0.8366, 0.9611], ["O", 0.0644, 0.5236, 0.8459], ["O", 0.6202, 0.6735, 0.7534], ["O", 0.6721, 0.3096, 0.9651], ["O", 0.1899, 0.3517, 0.6378], ["O", 0.9226, 0.6147, 0.7782], ["Tm", 0.985, 0.8263, 0.666], ["O", 0.5242, 0.0096, 0.9648], ["Tm", 0.7912, 0.1137, 0.8024], ["La", 0.3528, 0.503, 0.7409], ["O", 0.3368, 0.5194, 0.7927], ["La", 0.8863, 0.8327, 0.9259], ["Tm", 0.14, 0.4045, 0.816], ["La", 0.601, 0.8919, 0.8638], ["O", 0.8132, 0.6592, 0.6384], ["O", 0.1356, 0.2688, 0.7378], ["O", 0.4571, 0.3353, 0.7551], ["O", 0.982, 0.4816, 0.964], ["O", 0.149, 0.3368, 0.965], ["O", 0.5021, 0.9889, 0.6368], ["La", 0.3947, 0.3109, 0.8742], ["O", 0.3413, 0.2028, 0.6373], ["O", 0.2173, 0.0909, 0.8971], ["La", 0.0137, 0.062, 0.8526], ["O", 0.5175, 0.8767, 0.8146], ["La", 0.9657, 0.374, 0.7435], ["O", 0.3265, 0.1625, 0.9632], ["O", 0.3145, 0.847, 0.7]]}, "definitions": "The barrier for holes is the channel's valence edge less the insulator's, and that for electrons is the insulator's conduction edge less the channel's. By our own rule, the glass's valence edge passes over one filled level for every 20 anions, which in oxides usually puts it 0.2 to 0.7 eV under the highest, and with nitrogen can put it further. Its conduction edge passes over up to as many empty levels that are spread over fewer than ten atoms.", "run_times": ["r²SCAN and HSE06 on the channel's crystal in our DFT code (8 atoms): 8 s on 16 vCPUs (Intel Xeon).", "melt, quench and vibrations of the glass with PET-MAD, 6 runs (95 atoms): 952 to 1,703 s each on 4 vCPUs (AMD EPYC, Intel Xeon).", "r²SCAN relaxation of the glass in our DFT code, 6 runs (95 atoms): 260 to 1,126 s each on 16 vCPUs (Intel Xeon).", "levels of the glass in our DFT code, once with HSE06 and twice with dielectric-dependent PBE0, 6 runs (95 atoms): 362 to 819 s each on 16 vCPUs (Intel Xeon).", "melt and quench of the insulator on the channel with PET-MAD, 10 runs (265 atoms): 527 to 1,507 s each on 16 vCPUs (AMD EPYC, Intel Xeon).", "r²SCAN relaxation of the stack in our DFT code, 10 runs (361 atoms): 283 to 789 s each on 16 vCPUs (Intel Xeon)."]}